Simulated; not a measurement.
{"material": "amorphous SiO₂/largely crystalline HfO₂ with an oxide layer of 50% Ba and 50% Dy", "family": "dipole layers between amorphous silica and largely crystalline hafnia", "design": {"dopant": "Dy", "codopant": "Ba", "share": 50}, "added_cations_1e14_per_cm2": {"Ba": 3.63, "Dy": 3.63}, "method": "Learned potentials made this structure. NEP89 quenched the two films, and PET-MAD relaxed them, and then, with every mass set to 25 u, melted the middle of the stack at 5000 K, held it at 3200 K for 4.5 ps, cooled it to 1400 K in 9 ps and then to 100 K, and relaxed it. r²SCAN in our DFT code at 500 eV (PAW, Γ point, dipole correction) then relaxed it for up to 12 steps, towards 0.12 eV/Å. Atoms tagged 0 stayed where the potentials put them, and those tagged 2 moved as one body. The undoped stacks' and crystalline oxides' values were calculated beforehand in our DFT code, with the same PAW files. A threshold shift is the vacuum step of a blank, which is the same stack with a layer of HfO₂, less this stack's. The learned potential is poor for open 4f shells, so it melted Y in place of Dy, and only the DFT relaxation tells the two apart. There Dy is trivalent, with its 4f electrons held in the core, so their levels are left out of the gap.", "check_against_measurements": "This method missed its check: for six elements, differences between mean shifts were 0.32 V off, where 0.25 was allowed and predicting no change gives 0.44. That supports a large change's direction, and not its size. The other quantities are unchecked. No measured shift was compared for Ba. Measured with Dy alone, in other stacks: about −0.25 V from a 1 nm cap, of which an unknown share reached the interface (Van Elshocht et al., Journal of Vacuum Science and Technology B 27, 209, 2009).", "limits": "There is no silicon channel, gate metal or fixed charge, and the layer was put at the interface by hand. The potentials have no explicit long-range electrostatics. PET-MAD's energies favour large dipoles more than r²SCAN's do, so it probably exaggerates differences between layers. The slab's free faces can set its gap. The melt's height is fixed by an assumed volume for each oxide, which the added thickness mostly repeats.", "note": "This is one small glass. Its step scatters from glass to glass by 0.6 to 1.2 V, depending on the layer, so only the mean of many is a prediction. A state's shares are as our DFT code divides it among the atoms, and another division would give other shares.", "caution": "Some of these results are doubtful; see the notes after them.", "zero_of_the_shifts": "The blank only adds HfO₂ to HfO₂, which should shift nothing, yet its vacuum step lies 0.26 ± 0.05 V from that of the stack with no layer, for an unknown cause. So the zero of these shifts is unsure by about that much, and those from the blank were mostly more negative than the measured ones.", "threshold_shift_of_all_cells_V": {"mean": -0.98, "standard_error": 0.08, "cells": 128, "mean_from_the_stack_with_no_layer": -0.715}, "r2SCAN": {"vacuum_step_hafnia_less_silica_eV": -0.448, "slab_gap_eV": 4.225, "highest_filled_state_shares": {"O": 0.95, "Si": 0.01, "Hf": 0.02, "Ba": 0.01, "Dy": 0.01}, "lowest_empty_state_shares": {"O": 0.61, "Si": 0.37, "Hf": 0.0, "Ba": 0.02, "Dy": 0.0}, "threshold_shift_V": -0.818, "largest_force_left_eV_per_angstrom": 0.613, "dopants": {"Ba": {"effective_coordination_number": 6.08, "oxygen_bond_angstrom": 2.706, "share_of_its_oxygens_on_Si": 0.52, "share_of_its_oxygens_on_Hf": 0.52}, "Dy": {"effective_coordination_number": 5.46, "oxygen_bond_angstrom": 2.278, "share_of_its_oxygens_on_Si": 0.65, "share_of_its_oxygens_on_Hf": 0.45}}, "Si_O_Si_bridges": 41, "oxygens_on_one_Si": 15, "O_O_bonds": 0}, "structure_from_the_learned_potentials": {"cell_angstrom": [10.5, 10.5, 29.0], "elements": "O O Si O O O O O O Si Si O Si Si Si O O O Si O O O Si O O O Si Si O O Si O O O Si O Si O O Si O O O O O Si O Si O Si Si O O Si Si Si O O O O O Si O O O O Si Si O O O O Hf O O Hf Hf O O Hf O O O Hf O O O O O O O O O Hf O O O Hf Hf O O Hf O Hf O O Hf O Hf O Hf O O O Hf O Hf Hf O O O O O Hf Hf O Hf Hf Hf Hf O O O O O O Hf O O O O Hf O O Ba O O O Dy Dy Ba Dy O O Ba O O O Dy O O Ba", "tags": "011110111000001011111011111000010110111000100010011000110110111011010101211221211111222112112222112221111222212121111222221121121111112211222222111111111111111111", "positions_angstrom": [[4.499, 5.243, 7.963], [1.905, 2.215, 9.527], [4.549, 2.77, 11.469], [3.708, 6.404, 14.41], [9.221, 5.976, 13.754], [5.368, 9.921, 7.793], [5.963, 2.084, 12.064], [9.602, 8.007, 9.405], [8.402, 6.318, 11.122], [0.792, 3.009, 8.614], [7.914, 2.068, 6.339], [8.447, 5.785, 8.473], [2.76, 0.124, 5.599], [0.438, 2.083, 5.829], [9.342, 6.401, 9.768], [2.792, 8.955, 5.186], [1.954, 0.168, 11.666], [10.139, 9.444, 11.467], [1.724, 6.434, 10.715], [9.45, 3.994, 12.03], [1.589, 7.963, 10.238], [0.823, 3.657, 5.444], [4.725, 9.064, 14.158], [6.147, 0.796, 9.784], [0.262, 5.799, 10.287], [8.177, 1.936, 10.821], [0.475, 0.134, 12.267], [3.788, 9.513, 7.987], [1.086, 4.467, 7.895], [6.609, 2.054, 5.334], [2.963, 7.455, 6.016], [5.156, 6.388, 10.476], [4.731, 3.863, 5.709], [3.716, 1.549, 10.94], [4.36, 5.266, 9.608], [4.02, 1.155, 5.18], [2.539, 7.301, 13.734], [2.214, 6.477, 12.284], [3.305, 8.738, 13.411], [8.201, 5.135, 7.016], [9.337, 1.757, 5.586], [6.716, 5.608, 6.447], [5.815, 7.928, 13.665], [8.079, 3.522, 7.043], [2.84, 0.066, 7.218], [6.01, 0.874, 8.209], [4.826, 3.838, 10.253], [5.057, 2.26, 5.867], [9.622, 5.495, 6.245], [9.553, 2.69, 11.085], [6.907, 1.049, 11.221], [3.342, 8.028, 7.494], [1.396, 0.926, 5.139], [5.08, 5.308, 6.434], [2.429, 0.707, 10.151], [8.524, 5.258, 12.496], [7.493, 1.018, 7.53], [10.472, 1.678, 11.95], [4.18, 3.63, 12.816], [1.676, 6.366, 6.033], [2.779, 5.516, 9.921], [8.782, 1.404, 16.075], [10.02, 3.163, 9.602], [4.261, 6.503, 5.636], [3.491, 9.994, 9.514], [7.013, 4.741, 12.718], [0.707, 5.04, 6.383], [0.344, 8.993, 10.034], [0.707, 1.94, 7.411], [0.936, 10.324, 9.385], [5.08, 1.998, 7.48], [8.721, 10.242, 15.911], [8.943, 4.665, 22.322], [1.59, 4.417, 16.106], [5.392, 4.718, 20.092], [3.692, 2.079, 23.428], [7.192, 2.08, 23.43], [5.138, 2.39, 16.351], [5.44, 6.028, 23.803], [3.745, 0.958, 19.717], [4.035, 10.326, 18.072], [6.87, 9.786, 18.172], [8.903, 10.045, 20.252], [7.279, 0.724, 19.642], [0.188, 8.802, 22.046], [8.944, 3.223, 23.852], [3.691, 8.801, 22.043], [4.626, 8.778, 15.822], [8.746, 4.878, 20.194], [3.695, 6.08, 21.844], [5.549, 7.343, 20.233], [1.933, 0.065, 20.144], [7.186, 8.8, 22.045], [8.936, 9.914, 22.329], [7.189, 6.081, 21.844], [8.937, 0.78, 23.802], [0.475, 2.577, 18.756], [5.114, 8.634, 18.769], [5.439, 9.918, 22.332], [7.196, 3.551, 22.036], [1.94, 3.221, 23.846], [0.021, 0.792, 19.661], [10.339, 4.993, 17.881], [5.706, 6.883, 15.814], [8.32, 7.401, 18.895], [0.192, 6.082, 21.843], [5.444, 4.668, 22.321], [5.44, 0.783, 23.809], [0.188, 7.324, 23.432], [10.334, 10.05, 18.118], [3.69, 7.326, 23.432], [5.879, 5.099, 15.042], [8.935, 8.469, 23.857], [2.029, 5.073, 19.953], [8.495, 8.718, 17.38], [2.545, 0.686, 15.737], [7.088, 6.033, 19.624], [0.19, 2.078, 23.426], [1.939, 6.026, 23.799], [3.694, 3.55, 22.034], [1.94, 0.779, 23.799], [0.187, 0.831, 21.843], [5.677, 2.005, 19.374], [9.033, 3.581, 18.655], [7.186, 7.325, 23.433], [3.249, 7.791, 18.97], [5.25, 3.528, 18.142], [1.939, 9.913, 22.327], [4.365, 0.506, 16.205], [3.823, 6.054, 19.698], [3.247, 2.532, 18.615], [8.797, 2.07, 20.007], [5.392, 10.126, 20.254], [8.217, 1.872, 17.561], [3.697, 0.831, 21.845], [1.939, 8.468, 23.855], [1.782, 4.02, 18.073], [5.697, 6.88, 17.801], [7.187, 0.831, 21.846], [0.192, 3.551, 22.032], [5.437, 8.472, 23.861], [1.943, 4.665, 22.321], [8.94, 6.028, 23.801], [5.442, 3.225, 23.847], [6.58, 8.431, 10.009], [10.233, 7.884, 16.716], [3.761, 4.915, 17.959], [7.928, 2.104, 14.896], [0.033, 6.002, 15.715], [5.053, 5.756, 12.791], [1.594, 2.64, 14.291], [0.663, 10.017, 16.008], [7.169, 10.114, 11.822], [10.372, 1.686, 15.948], [8.466, 8.766, 13.686], [0.305, 10.351, 13.813], [7.135, 4.426, 18.152], [5.09, 0.144, 14.272], [6.174, 3.052, 14.319], [7.526, 7.662, 15.948], [1.228, 7.505, 14.599], [0.36, 7.288, 19.509]]}, "structure_after_r2SCAN": {"cell_angstrom": [10.5, 10.5, 29.0], "elements": "O O Si O O O O O O Si Si O Si Si Si O O O Si O O O Si O O O Si Si O O Si O O O Si O Si O O Si O O O O O Si O Si O Si Si O O Si Si Si O O O O O Si O O O O Si Si O O O O Hf O O Hf Hf O O Hf O O O Hf O O O O O O O O O Hf O O O Hf Hf O O Hf O Hf O O Hf O Hf O Hf O O O Hf O Hf Hf O O O O O Hf Hf O Hf Hf Hf Hf O O O O O O Hf O O O O Hf O O Ba O O O Dy Dy Ba Dy O O Ba O O O Dy O O Ba", "tags": "011110111000001011111011111000010110111000100010011000110110111011010101211221211111222112112222112221111222212121111222221121121111112211222222111111111111111111", "positions_angstrom": [[4.499, 5.243, 7.963], [1.891, 2.228, 9.538], [4.34, 2.716, 11.414], [3.38, 6.486, 14.376], [8.702, 6.026, 13.645], [5.368, 9.921, 7.793], [5.805, 2.201, 11.997], [9.595, 8.056, 9.243], [8.224, 6.468, 11.042], [0.792, 3.009, 8.614], [7.914, 2.068, 6.339], [8.447, 5.785, 8.473], [2.76, 0.124, 5.599], [0.438, 2.083, 5.829], [9.206, 6.528, 9.723], [2.792, 8.955, 5.186], [1.726, 0.258, 11.638], [9.94, 9.558, 11.255], [1.575, 6.442, 10.62], [9.244, 4.14, 11.912], [1.489, 8.013, 10.291], [0.823, 3.657, 5.444], [4.236, 9.155, 13.96], [6.054, 0.868, 9.784], [0.097, 5.868, 10.268], [8.004, 2.156, 10.63], [0.21, 0.201, 12.154], [3.788, 9.513, 7.987], [1.086, 4.467, 7.895], [6.609, 2.054, 5.334], [2.963, 7.455, 6.016], [4.92, 6.336, 10.483], [4.731, 3.863, 5.709], [3.653, 1.386, 10.926], [4.184, 5.244, 9.556], [4.02, 1.155, 5.18], [2.187, 7.268, 13.595], [2.143, 6.352, 12.171], [2.815, 8.751, 13.251], [8.201, 5.135, 7.016], [9.337, 1.757, 5.586], [6.716, 5.608, 6.447], [5.313, 8.074, 13.349], [8.079, 3.522, 7.043], [2.84, 0.066, 7.218], [6.01, 0.874, 8.209], [4.516, 3.79, 10.202], [5.057, 2.26, 5.867], [9.622, 5.495, 6.245], [9.393, 2.818, 11.006], [6.84, 1.239, 11.196], [3.342, 8.028, 7.494], [1.396, 0.926, 5.139], [5.08, 5.308, 6.434], [2.303, 0.679, 10.126], [8.172, 5.322, 12.307], [7.493, 1.018, 7.53], [10.243, 1.763, 11.884], [3.896, 3.557, 12.755], [1.676, 6.366, 6.033], [2.597, 5.557, 9.756], [8.42, 1.721, 15.326], [10.014, 3.203, 9.57], [4.261, 6.503, 5.636], [3.435, 9.911, 9.528], [6.672, 4.772, 12.435], [0.707, 5.04, 6.383], [0.26, 9.032, 9.929], [0.707, 1.94, 7.411], [0.95, 10.33, 9.289], [5.08, 1.998, 7.48], [8.148, 10.584, 15.566], [8.0, 4.794, 21.965], [0.907, 4.559, 15.833], [4.52, 4.864, 19.764], [2.748, 2.207, 23.07], [6.248, 2.208, 23.072], [4.558, 2.531, 16.08], [4.497, 6.156, 23.445], [2.806, 1.039, 19.344], [3.132, 10.43, 17.702], [6.0, 10.025, 17.723], [7.983, 10.181, 19.909], [6.274, 0.731, 19.361], [-0.756, 8.931, 21.689], [8.001, 3.352, 23.494], [2.748, 8.93, 21.686], [4.116, 8.882, 15.615], [7.85, 5.017, 19.803], [2.752, 6.208, 21.486], [4.632, 7.498, 19.84], [0.992, 0.187, 19.78], [6.242, 8.929, 21.687], [7.992, 10.043, 21.972], [6.246, 6.21, 21.486], [7.993, 0.908, 23.444], [-0.435, 2.749, 18.452], [4.218, 8.722, 18.31], [4.496, 10.046, 21.975], [6.252, 3.68, 21.678], [0.997, 3.349, 23.488], [-0.922, 0.968, 19.324], [9.563, 5.204, 17.542], [5.195, 6.958, 15.542], [7.488, 7.634, 18.51], [-0.752, 6.21, 21.485], [4.5, 4.796, 21.963], [4.496, 0.911, 23.451], [-0.755, 7.453, 23.075], [9.501, 10.255, 17.8], [2.746, 7.454, 23.075], [5.583, 5.206, 14.753], [7.992, 8.598, 23.499], [1.145, 5.203, 19.627], [7.825, 9.039, 17.037], [2.087, 0.858, 15.352], [6.238, 6.229, 19.239], [-0.754, 2.207, 23.069], [0.996, 6.154, 23.441], [2.75, 3.678, 21.676], [0.996, 0.908, 23.442], [-0.756, 0.959, 21.485], [4.76, 2.084, 19.035], [8.17, 3.8, 18.118], [6.242, 7.454, 23.076], [2.389, 7.867, 18.477], [4.413, 3.669, 17.871], [0.996, 10.041, 21.97], [3.854, 0.638, 15.936], [2.95, 6.185, 19.366], [2.353, 2.621, 18.254], [7.723, 2.11, 19.178], [4.426, 10.178, 19.878], [7.664, 2.755, 16.378], [2.754, 0.959, 21.488], [0.996, 8.597, 23.498], [0.952, 4.128, 17.782], [4.97, 6.954, 17.489], [6.243, 0.96, 21.488], [-0.752, 3.679, 21.674], [4.493, 8.601, 23.504], [1.0, 4.793, 21.963], [7.996, 6.156, 23.443], [4.499, 3.354, 23.49], [5.476, 8.801, 10.697], [9.559, 8.169, 16.304], [2.926, 5.027, 17.665], [7.818, 2.138, 13.875], [-0.594, 6.154, 15.461], [4.666, 5.681, 12.663], [1.332, 2.917, 13.984], [0.174, 10.266, 15.824], [7.128, 10.342, 11.855], [10.026, 1.844, 15.509], [8.254, 8.737, 13.474], [-0.067, 10.283, 13.651], [6.23, 4.608, 17.817], [4.594, 0.232, 14.028], [5.95, 3.12, 14.216], [6.917, 7.915, 15.648], [0.79, 7.349, 14.276], [-0.515, 7.387, 19.187]]}, "notes_on_the_results": {"known_limit": "Where our DFT code holds a lanthanide's 4f shell in the core, it uses pslibrary's PAW files with an added f projector. That projector was set by agreement with VASP, so a repeat in VASP isn't wholly independent. "}, "run_times": ["melt and quench of 2 cells with the learned potential PET-MAD, 64 runs (162 atoms): 2,044 to 5,319 s each on 4 vCPUs (AMD EPYC, Intel Xeon).", "r²SCAN relaxation in our DFT code, 128 runs (162 atoms): 120 to 1,355 s each on 16 vCPUs (AMD EPYC, Intel Xeon).", "HSE06 single point in our DFT code, 4 runs (162 atoms): 487 to 841 s each on 16 vCPUs (AMD EPYC)."]}